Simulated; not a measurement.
{"material": "amorphous SiO₂/largely crystalline HfO₂ with an oxide layer of 75% Nd and 25% Sm", "family": "dipole layers between amorphous silica and largely crystalline hafnia", "design": {"dopant": "Sm", "codopant": "Nd", "share": 75}, "added_cations_1e14_per_cm2": {"Nd": 5.44, "Sm": 1.81}, "method": "Learned potentials made this structure. NEP89 quenched the two films, and PET-MAD relaxed them, and then, with every mass set to 25 u, melted the middle of the stack at 5000 K, held it at 3200 K for 4.5 ps, cooled it to 1400 K in 9 ps and then to 100 K, and relaxed it. r²SCAN in our DFT code at 500 eV (PAW, Γ point, dipole correction) then relaxed it for up to 12 steps, towards 0.12 eV/Å. Atoms tagged 0 stayed where the potentials put them, and those tagged 2 moved as one body. The undoped stacks' and crystalline oxides' values were calculated beforehand in our DFT code, with the same PAW files. A threshold shift is the vacuum step of a blank, which is the same stack with a layer of HfO₂, less this stack's. The learned potential is poor for open 4f shells, so it melted La in place of Nd, and only the DFT relaxation tells the two apart. There Nd is trivalent, with its 4f electrons held in the core, so their levels are left out of the gap. The learned potential is poor for open 4f shells, so it melted Y in place of Sm, and only the DFT relaxation tells the two apart. There Sm is trivalent, with its 4f electrons held in the core, so their levels are left out of the gap.", "check_against_measurements": "This method missed its check: for six elements, differences between mean shifts were 0.32 V off, where 0.25 was allowed and predicting no change gives 0.44. That supports a large change's direction, and not its size. The other quantities are unchecked. No measured shift was compared for Nd. No measured shift was compared for Sm.", "limits": "There is no silicon channel, gate metal or fixed charge, and the layer was put at the interface by hand. The potentials have no explicit long-range electrostatics. PET-MAD's energies favour large dipoles more than r²SCAN's do, so it probably exaggerates differences between layers. The slab's free faces can set its gap. The melt's height is fixed by an assumed volume for each oxide, which the added thickness mostly repeats.", "note": "This is one small glass. Its step scatters from glass to glass by 0.6 to 1.2 V, depending on the layer, so only the mean of many is a prediction. A state's shares are as our DFT code divides it among the atoms, and another division would give other shares.", "caution": "Some of these results are doubtful; see the notes after them.", "zero_of_the_shifts": "The blank only adds HfO₂ to HfO₂, which should shift nothing, yet its vacuum step lies 0.26 ± 0.05 V from that of the stack with no layer, for an unknown cause. So the zero of these shifts is unsure by about that much, and those from the blank were mostly more negative than the measured ones.", "threshold_shift_of_all_cells_V": {"mean": -0.48, "standard_error": 0.07, "cells": 128, "mean_from_the_stack_with_no_layer": -0.215}, "r2SCAN": {"vacuum_step_hafnia_less_silica_eV": -0.609, "slab_gap_eV": 4.074, "highest_filled_state_shares": {"O": 0.95, "Si": 0.0, "Hf": 0.03, "Nd": 0.02, "Sm": 0.0}, "lowest_empty_state_shares": {"O": 0.62, "Si": 0.2, "Hf": 0.06, "Nd": 0.09, "Sm": 0.03}, "threshold_shift_V": -0.275, "largest_force_left_eV_per_angstrom": 0.115, "dopants": {"Nd": {"effective_coordination_number": 4.94, "oxygen_bond_angstrom": 2.369, "share_of_its_oxygens_on_Si": 0.24, "share_of_its_oxygens_on_Hf": 0.76}, "Sm": {"effective_coordination_number": 5.15, "oxygen_bond_angstrom": 2.331, "share_of_its_oxygens_on_Si": 0.33, "share_of_its_oxygens_on_Hf": 0.5}}, "Si_O_Si_bridges": 41, "oxygens_on_one_Si": 13, "O_O_bonds": 0}, "structure_from_the_learned_potentials": {"cell_angstrom": [10.5, 10.5, 29.0], "elements": "O Si O O O O Si O O O Si O O Si O O Si Si Si O O Si O O O Si Si O Si O O O Si O O Si Si O O Si O Si O Si O O O O Si Si O O Si O O Si O O Si O O O O O O O Si O O O Si O O O Hf O O O O O Hf O O Hf O O Hf O O O Hf O O O Hf O O O Hf O Hf O O O O O O O O O O O Hf O O Hf Hf Hf O O Hf O O Hf Hf Hf Hf Hf Hf Hf O O O Hf Hf Hf O O O O O O Hf O O Nd Sm O O O O Nd O Nd Nd Nd O Nd O O Sm O O O", "tags": "01001000101100110111010010110011010010011000100000010010000101110110111111221222111211221221211221211122211212222211212222212122211111112111121211111111111111111111", "positions_angstrom": [[7.891, 5.193, 6.178], [10.49, 0.843, 11.283], [6.822, 0.282, 7.908], [1.609, 0.13, 7.858], [4.293, 3.023, 9.651], [0.536, 1.276, 5.737], [8.693, 3.921, 6.842], [8.406, 7.182, 7.879], [2.185, 4.535, 10.185], [0.491, 7.145, 7.772], [8.621, 3.547, 9.883], [8.115, 2.039, 9.531], [2.058, 3.404, 5.228], [9.74, 7.282, 8.818], [9.776, 6.147, 9.936], [7.318, 9.09, 9.632], [4.563, 2.6, 8.117], [5.247, 6.534, 11.403], [1.798, 2.868, 13.075], [7.52, 4.089, 10.945], [5.439, 8.671, 7.611], [10.427, 8.411, 11.207], [3.94, 5.146, 5.089], [1.858, 6.798, 5.499], [2.257, 1.74, 9.9], [4.308, 0.776, 5.788], [7.17, 4.645, 12.425], [0.809, 4.669, 16.027], [6.03, 9.64, 8.762], [7.02, 7.79, 5.705], [6.881, 9.718, 12.232], [8.978, 0.765, 11.821], [7.302, 1.797, 8.174], [10.173, 8.619, 9.609], [4.41, 7.724, 5.344], [0.564, 7.515, 6.175], [7.433, 8.622, 11.17], [9.622, 7.086, 5.547], [4.414, 2.258, 5.039], [2.94, 3.113, 10.474], [0.781, 7.193, 11.889], [1.221, 1.483, 8.661], [6.127, 2.892, 8.214], [3.434, 6.524, 5.825], [8.33, 5.672, 12.957], [3.928, 3.719, 7.162], [5.436, 10.142, 5.431], [4.317, 1.161, 7.38], [8.194, 6.815, 6.299], [3.628, 3.622, 5.573], [8.135, 2.38, 6.89], [0.822, 1.723, 12.375], [0.884, 2.815, 6.157], [3.536, 6.479, 7.435], [10.471, 1.104, 9.655], [1.424, 10.497, 6.236], [8.848, 4.271, 8.403], [2.868, 0.084, 5.5], [5.616, 8.594, 5.994], [10.02, 3.572, 10.679], [0.703, 9.109, 5.918], [6.669, 7.227, 11.191], [3.101, 2.925, 12.068], [4.856, 9.888, 9.843], [10.112, 3.799, 6.069], [7.204, 1.163, 13.89], [3.599, 6.896, 8.959], [1.507, 2.741, 7.674], [0.734, 9.835, 11.54], [8.921, 8.355, 11.754], [8.017, 0.143, 12.997], [2.66, 7.898, 9.663], [3.005, 9.67, 16.448], [1.31, 1.035, 18.045], [10.078, 0.687, 22.431], [8.33, 10.07, 22.144], [10.135, 9.686, 16.43], [6.578, 9.748, 23.956], [8.329, 7.347, 21.952], [8.326, 2.097, 21.945], [0.562, 5.194, 11.095], [3.043, 6.113, 20.408], [7.048, 3.581, 19.225], [4.827, 8.601, 23.533], [1.36, 6.178, 18.123], [8.07, 4.274, 16.417], [1.327, 8.603, 23.537], [1.326, 4.824, 22.147], [4.252, 7.515, 12.196], [4.827, 10.071, 22.142], [8.327, 3.348, 23.531], [10.046, 6.493, 20.194], [8.328, 4.822, 22.145], [8.082, 6.254, 18.158], [8.155, 7.319, 19.822], [3.079, 2.056, 23.9], [3.082, 7.307, 23.909], [4.864, 0.385, 18.299], [6.578, 5.936, 22.436], [4.753, 5.869, 18.308], [8.42, 8.786, 15.567], [10.093, 0.928, 20.249], [4.825, 4.823, 22.145], [6.574, 7.308, 23.904], [6.576, 2.056, 23.899], [10.105, 3.383, 19.225], [9.028, 9.821, 13.994], [4.824, 7.348, 21.949], [2.911, 0.908, 20.205], [4.825, 2.097, 21.945], [10.074, 2.054, 23.904], [1.327, 10.072, 22.144], [3.077, 0.687, 22.43], [1.324, 7.35, 21.954], [6.981, 3.887, 13.871], [6.763, 10.162, 18.567], [8.329, 8.6, 23.535], [2.934, 10.124, 18.404], [3.076, 9.749, 23.957], [1.324, 2.099, 21.947], [4.826, 3.348, 23.531], [10.079, 9.747, 23.96], [10.075, 7.305, 23.913], [10.099, 10.322, 18.315], [10.077, 5.938, 22.439], [1.468, 7.253, 19.731], [1.326, 3.35, 23.533], [6.579, 0.685, 22.429], [3.076, 5.938, 22.437], [8.419, 2.286, 19.802], [1.026, 9.094, 19.012], [8.354, 1.128, 18.125], [6.766, 0.945, 20.245], [6.47, 4.976, 17.749], [7.61, 5.776, 14.921], [4.788, 7.09, 19.858], [6.576, 4.496, 23.958], [6.272, 8.464, 19.483], [6.574, 6.088, 20.373], [2.686, 3.418, 18.966], [8.652, 9.083, 18.992], [10.077, 4.495, 23.961], [1.318, 2.242, 19.73], [3.075, 4.496, 23.96], [5.616, 5.206, 12.226], [4.813, 2.488, 19.517], [9.97, 5.079, 17.705], [6.956, 7.721, 14.629], [4.7, 6.19, 9.857], [9.26, 6.859, 15.635], [2.175, 2.339, 14.526], [3.032, 4.797, 16.936], [7.017, 9.753, 16.604], [6.844, 2.366, 15.671], [0.816, 6.247, 14.513], [1.579, 0.113, 14.959], [3.037, 9.571, 13.538], [4.472, 8.099, 14.812], [5.269, 3.328, 17.217], [5.885, 5.726, 15.925], [3.307, 9.296, 11.322], [3.384, 8.402, 19.283], [1.09, 4.364, 12.939], [2.916, 6.564, 15.256]]}, "structure_after_r2SCAN": {"cell_angstrom": [10.5, 10.5, 29.0], "elements": "O Si O O O O Si O O O Si O O Si O O Si Si Si O O Si O O O Si Si O Si O O O Si O O Si Si O O Si O Si O Si O O O O Si Si O O Si O O Si O O Si O O O O O O O Si O O O Si O O O Hf O O O O O Hf O O Hf O O Hf O O O Hf O O O Hf O O O Hf O Hf O O O O O O O O O O O Hf O O Hf Hf Hf O O Hf O O Hf Hf Hf Hf Hf Hf Hf O O O Hf Hf Hf O O O O O O Hf O O Nd Sm O O O O Nd O Nd Nd Nd O Nd O O Sm O O O", "tags": "01001000101100110111010010110011010010011000100000010010000101110110111111221222111211221221211221211122211212222211212222212122211111112111121211111111111111111111", "positions_angstrom": [[7.891, 5.193, 6.178], [10.426, 0.969, 11.273], [6.822, 0.282, 7.908], [1.609, 0.13, 7.858], [4.273, 3.027, 9.644], [0.536, 1.276, 5.737], [8.693, 3.921, 6.842], [8.406, 7.182, 7.879], [2.113, 4.501, 10.125], [0.491, 7.145, 7.772], [8.566, 3.576, 9.891], [8.098, 2.06, 9.528], [2.058, 3.404, 5.228], [9.74, 7.282, 8.818], [9.72, 6.154, 9.924], [7.309, 9.077, 9.613], [4.563, 2.6, 8.117], [5.148, 6.67, 11.419], [1.766, 2.98, 13.052], [7.422, 4.116, 10.905], [5.439, 8.671, 7.611], [10.35, 8.497, 11.196], [3.94, 5.146, 5.089], [1.858, 6.798, 5.499], [2.275, 1.698, 9.908], [4.308, 0.776, 5.788], [7.072, 4.743, 12.361], [0.805, 4.897, 15.889], [6.03, 9.64, 8.762], [7.02, 7.79, 5.705], [6.826, 9.95, 12.127], [8.908, 0.997, 11.758], [7.302, 1.797, 8.174], [10.137, 8.639, 9.591], [4.41, 7.724, 5.344], [0.564, 7.515, 6.175], [7.374, 8.75, 11.192], [9.622, 7.086, 5.547], [4.414, 2.258, 5.039], [2.916, 3.118, 10.456], [0.717, 7.27, 11.844], [1.221, 1.483, 8.661], [6.127, 2.892, 8.214], [3.434, 6.524, 5.825], [8.241, 5.809, 12.796], [3.928, 3.719, 7.162], [5.436, 10.142, 5.431], [4.317, 1.161, 7.38], [8.194, 6.815, 6.299], [3.628, 3.622, 5.573], [8.135, 2.38, 6.89], [0.801, 1.815, 12.363], [0.884, 2.815, 6.157], [3.536, 6.479, 7.435], [10.454, 1.19, 9.634], [1.424, 10.497, 6.236], [8.848, 4.271, 8.403], [2.868, 0.084, 5.5], [5.616, 8.594, 5.994], [9.948, 3.619, 10.724], [0.703, 9.109, 5.918], [6.556, 7.398, 11.302], [3.075, 2.984, 12.054], [4.86, 9.972, 9.796], [10.112, 3.799, 6.069], [7.075, 1.442, 13.776], [3.577, 6.997, 8.926], [1.507, 2.741, 7.674], [0.617, 9.939, 11.521], [8.859, 8.461, 11.761], [7.901, 0.421, 12.918], [2.6, 8.0, 9.568], [3.032, 9.928, 16.312], [1.268, 1.447, 17.792], [10.006, 1.144, 22.155], [8.259, 10.528, 21.868], [10.123, 10.02, 16.232], [6.507, 10.206, 23.68], [8.257, 7.804, 21.676], [8.254, 2.554, 21.669], [0.529, 5.229, 11.052], [2.974, 6.535, 20.144], [6.944, 4.009, 19.023], [4.756, 9.058, 23.258], [1.409, 6.635, 17.853], [7.984, 4.643, 16.27], [1.255, 9.06, 23.261], [1.255, 5.281, 21.871], [4.128, 7.632, 12.196], [4.755, 10.529, 21.866], [8.255, 3.805, 23.255], [9.965, 6.919, 19.858], [8.256, 5.279, 21.869], [7.932, 6.788, 17.83], [8.063, 7.77, 19.538], [3.007, 2.513, 23.625], [3.01, 7.764, 23.633], [4.806, 0.842, 18.057], [6.506, 6.393, 22.16], [4.652, 6.298, 18.037], [8.382, 9.075, 15.442], [10.016, 1.353, 19.977], [4.754, 5.28, 21.87], [6.502, 7.765, 23.628], [6.505, 2.513, 23.623], [10.047, 3.802, 19.047], [8.94, 10.103, 13.881], [4.752, 7.805, 21.673], [2.865, 1.35, 19.96], [4.754, 2.554, 21.669], [10.002, 2.512, 23.628], [1.255, 10.53, 21.868], [3.005, 1.144, 22.154], [1.252, 7.807, 21.679], [6.903, 4.098, 13.849], [6.691, 10.584, 18.323], [8.257, 9.057, 23.259], [2.881, 10.54, 18.206], [3.004, 10.206, 23.681], [1.252, 2.557, 21.671], [4.754, 3.805, 23.255], [10.007, 10.204, 23.684], [10.003, 7.762, 23.637], [10.046, 10.76, 18.084], [10.005, 6.395, 22.163], [1.42, 7.695, 19.465], [1.254, 3.807, 23.257], [6.508, 1.142, 22.153], [3.004, 6.395, 22.162], [8.344, 2.731, 19.547], [0.962, 9.538, 18.777], [8.278, 1.607, 17.822], [6.704, 1.376, 19.976], [6.375, 5.388, 17.524], [7.565, 6.083, 14.735], [4.706, 7.505, 19.595], [6.505, 4.953, 23.683], [6.187, 8.881, 19.179], [6.502, 6.525, 20.092], [2.657, 3.832, 18.748], [8.579, 9.554, 18.768], [10.005, 4.952, 23.685], [1.27, 2.674, 19.477], [3.004, 4.953, 23.685], [5.518, 5.292, 12.147], [4.756, 2.855, 19.251], [9.925, 5.546, 17.523], [6.944, 8.046, 14.476], [4.666, 6.33, 9.856], [9.29, 7.137, 15.392], [2.107, 2.494, 14.515], [2.994, 5.134, 16.744], [6.992, 10.171, 16.382], [6.88, 2.633, 15.639], [0.808, 6.426, 14.337], [1.554, 0.31, 14.88], [2.971, 9.762, 13.463], [4.419, 8.323, 14.68], [5.217, 3.705, 16.991], [5.802, 6.117, 15.691], [3.194, 9.515, 11.245], [3.309, 8.863, 19.143], [1.075, 4.477, 12.893], [2.843, 6.833, 15.094]]}, "notes_on_the_results": {"known_limit": "Where our DFT code holds a lanthanide's 4f shell in the core, it uses pslibrary's PAW files with an added f projector. That projector was set by agreement with VASP, so a repeat in VASP isn't wholly independent. "}, "run_times": ["melt and quench of 2 cells with the learned potential PET-MAD, 64 runs (164 atoms): 2,916 to 4,838 s each on 4 vCPUs (AMD EPYC, Intel Xeon).", "r²SCAN relaxation in our DFT code, 128 runs (164 atoms): 154 to 1,115 s each on 16 vCPUs (AMD EPYC, Intel Xeon).", "HSE06 single point in our DFT code, 4 runs (164 atoms): 474 to 1,267 s each on 16 vCPUs (AMD EPYC, Intel Xeon)."]}